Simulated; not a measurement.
{"formula": "Ca2AlRuO6", "space_group": "C2/m", "property": "Mössbauer parameters", "of": {"nucleus": "99Ru"}, "method": {"name": "r²SCAN", "program": "dft", "known_error": "In our tests its isomer shifts missed 11 measured ones by 0.06 mm/s on average, of a range of 1.9."}, "notes": ["The parameters are for atoms at rest. Velocities are for the γ ray of 89.4 keV. The coupling is eQVzz, for the excited level's tabulated quadrupole moment Q of +231 mb (Stone, IAEA, INDC(NDS)-0833, 2021).", "The hyperfine field rests on the calculated magnetic order, leaves out its orbital and dipolar parts, which can be as large, and isn't given as a value. In our tests on two oxides, with parallel spins, it was 0.9 and 2.9 times the measured one.", "The isomer shift is against Ru metal, from the density at the nucleus by a straight line that is fitted to the measured shifts of 11 sites. Four of those are complex ions, which we calculated in salts of our own choice. We haven't compared this nucleus's calculated couplings with measured ones.", "The gradients are those of the magnetic state, whose order, uneven filling of the orbitals or slight distortion can give a site a gradient or an asymmetry that the structure's symmetry forbids.", "The gradient at Ru depends on how its open d shell is filled, which spin–orbit coupling, left out here, can change. In our tests on four salts of Fe with nearly degenerate d orbitals, the splittings were mostly 1.6 to 3 times too large.", "Where the asymmetry is near 1, the signs and Vzz's axis say little.", "The remaining notes are on the crystal's structure and ground state.", "r²SCAN can choose the wrong magnetic order, or give one to a crystal that really has none."], "caution": "The crystal's structure or ground state is in some doubt; see the notes after the results.", "structure": {"cell": {"a": 9.217, "b": 5.326, "c": 5.368, "beta": 125.58}, "sites": [["Ca", "4i", 0.2506, 0, 0.76], ["Al", "2a", 0, 0, 0], ["Ru", "2d", 0, 0.5, 0.5], ["O", "4i", 0.2467, 0, 0.3251], ["O", "8j", 0.0424, 0.2467, 0.7958]], "relaxed_in": "r²SCAN", "starting_structure": "a calculated one from the Alexandria database"}, "values": {"sites": {"Ru": {"isomer_shift_mm_per_s": 0.06, "quadrupole_coupling_mm_per_s": 0.05, "Vzz_1e21_V_per_m2": 0.62, "asymmetry": 0.92, "Vzz_axis": "along b", "contact_hyperfine_field_T": null}}}, "ground_state": {"method": "r²SCAN", "program": "dft", "energy_above_hull_meV_per_atom": 0, "magnetic_order": "antiferromagnetic"}, "notes_on_the_results": {"notes": ["At Ru the calculation gives a contact hyperfine field of size 48.2 T.", "By Löwdin's projections, Ru's d orbitals hold 5.98 electrons, and dxy + dx²−y² − (dxz + dyz)/2 − dz² is −0.02, with z along the axis of Vzz. These counts move charge from anions to cations, so they compare only between sites with like neighbours, and to about 0.03 electron. A positive imbalance makes Vzz more positive, but uneven p orbitals, which aren't counted, often outweigh it.", "The remaining notes are on the crystal's structure and ground state.", "In rougher runs, whose k-points may differ, another magnetic order has nearly the lowest one's energy, and a gap in r²SCAN that is about 0.4 eV narrower.", "Without a U, the gap in r²SCAN of a compound with moments on an open d shell can be several times too narrow.", "The ground state leaves out spin–orbit coupling, which is strong on Ru, and can change or remove the moments, and with them the order and any gap."]}, "run_times": {"this_property": ["r²SCAN single point with electric field gradients (40 atoms, 96 k-points, spin-polarised): 31 s on 16 vCPUs (AMD EPYC).", "r²SCAN single point (40 atoms, 96 k-points, spin-polarised): 63 s on 16 vCPUs (AMD EPYC).", "Together these used 25 vCPU-minutes."]}}